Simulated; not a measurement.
{"formula": "LaNiZnAl", "space_group": "R3m", "property": "optical response and colour of a metal", "method": {"name": "r²SCAN", "program": "dft", "known_error": "In our tests on 21 metals, its reflectance near 633 nm missed the measured one by 4 percentage points in the median, but by 19 to 28 in copper, TiN and AuAl₂, and in an earlier test by 38 in VN."}, "notes": ["The spectrum is that of independent particles, without local fields or spin–orbit coupling. The free electrons' damping isn't calculated, but taken as 0.1 eV. The transitions between bands are smeared by 0.1 eV, and their lifetimes, which would smooth peaks and dips, are left out.", "A reflectance is a flat surface's at normal incidence, and the colour is that of its mirror reflection in daylight. They and ε are means over polarisations. The film is free-standing and has that mean ε, and the sunlight is AM1.5G. The sphere is far smaller than the wavelength, and a value for a range is a mean over photon energy.", "r²SCAN misplaces the f levels of La, so the transitions from or to them are unreliable.", "The lowest plasmon is taken as the first energy at which ε₁ rises through zero with an ε₂ under 2, or under 5 if that zero is sharp. The strongest peak of energy loss can lie far higher. Over 8 eV ε₁ often grazes zero, so the plasmon can be many eV wide, and another zero could have counted. Its energy hasn't been tested against measurement."], "values": {"unscreened_plasma_energy_of_free_electrons_eV": 3.89, "least_unscreened_plasma_energy_over_polarisations_eV": 3.01, "polarisation_of_plasmon_and_onset": "across c", "lowest_plasmon_eV": 12.78, "interband_onset_eV": null, "reflectance_percent": {"450 nm": 48, "550 nm": 50, "633 nm": 58, "650 nm": 58}, "permittivity_at_633_nm": {"ε1": -5.3, "ε2": 15}, "interband_ε2": {"0.5 eV": 67, "0.75 eV": 53, "1 eV": 42, "1.25 eV": 26, "1.5 eV": 21, "2 eV": 14, "3 eV": 9.1, "5 eV": 7.2}, "plasmonic_quality_−ε1/ε2_at_633_nm": 0.35, "colour_CIELAB": {"L*": 77, "a*": 4, "b*": 4, "C*": 6}, "sunlight_absorbed_by_an_opaque_piece_percent": 40, "daylight_through_a_10_nm_film_percent": 33, "width_of_hyperbolic_range_eV": 0.0, "absorption_of_a_small_sphere_in_water_um2_per_um3": {"400 to 700 nm": 22, "700 to 1350 nm": 5.5}, "mean_interband_ε2_from_800_to_2500_nm": 40}, "structure": {"cell": {"a": 4.275, "c": 15.213}, "sites": [["La", "3a", 0, 0, 0], ["Ni", "3a", 0, 0, 0.1839], ["Zn", "3a", 0, 0, 0.799], ["Al", "3a", 0, 0, 0.5169]], "relaxed_in": "r²SCAN", "starting_structure": "a calculated one from the Alexandria database"}, "ground_state": {"method": "r²SCAN", "program": "dft", "energy_above_hull_meV_per_atom": 80, "magnetic_order": "none"}, "notes_on_the_results": {"notes": ["The free electrons' plasma energy is 3.89 eV (4.3 across c and 3.0 along c). The plasmon is given for light polarised across c, where the crystal conducts best. That polarisation's ε₁ first rises through zero at 3.95 eV, but with an ε₂ of 6.4 that is too damped to count as a plasmon. The lowest zero that is sharp, or has little loss, is the plasmon at 12.78 eV.", "Up to 8 eV, the mean ε₂ of the transitions between bands has local peaks of 68 at 0.5 eV and 9.4 at 4.5 eV. For light polarised across c, the ε₂ of the transitions between bands is already over 1 at 0.3 eV, the lowest energy that is looked at, so no onset is given. A clear window, in which it stays under 1 just above the plasmon, is looked for only where the plasmon lies under 5 eV.", "At 633 nm, depending on the polarisation, it reflects 59% across c and 56% along c, a contrast of 3 points.", "Between 0.5 and 5 eV, a small sphere of it in water absorbs with its most prominent peak at 3.48 eV, where its cross-section for each volume is 49 μm² per μm³ and ε is −1.7 + 6.0i for the polarisation that absorbs most. By 5 eV that cross-section has risen further, to 70. The sphere's plasmon needs ε₁ near −3.5 and a small ε₂.", "From 2.49 eV to 3.86 eV, ε₁ is negative for one polarisation and positive for another, and that is the widest of several such stretches. But to count as hyperbolic it has to be larger in size than ε₂ in both, and no such range is 0.05 eV wide. Within that stretch it comes nearest at 3.08 eV, where ε is −2.2 + 8.7i across c and 0.99 + 10i along c."]}, "run_times": {"this_property": ["r²SCAN single point with independent-particle optics (4 atoms, 700 k-points, 175-point k-mesh for the optics, 64 bands, k·p interpolation between the k-points): 69 s on 4 vCPUs (Intel Xeon)."]}}